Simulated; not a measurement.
{"formula": "SrY2MnN4", "space_group": "Cmcm", "property": "magnetic moments under pressure", "method": {"name": "r²SCAN, from cells of slightly less and more volume with the shape and atoms relaxed, at 0 K", "program": "dft", "known_error": "In our tests of r²SCAN on three strongly magnetic metals, the net moment's fall with pressure was within 12% of the measured one in two of them, but three times too small in YFe₂, and in 29 crystals whose d ln m/d ln V was 1 or more, another meta-GGA found no magnetic order in half, and typically differed by a factor of two in the rest."}, "notes": ["The remaining notes are on the crystal's structure and ground state.", "r²SCAN can give a metal moments that are too large, or that the real one lacks, and can choose the wrong order."], "caution": "The crystal's structure or ground state is in some doubt; see the notes after the results.", "values": {"log_moment_slope_with_log_volume": 0.47, "hydrostatic_bulk_modulus_GPa": 132}, "structure": {"cell": {"a": 3.446, "b": 11.774, "c": 11.652}, "sites": [["Sr", "4c", 0, 0.098, 0.25], ["Y", "8f", 0, 0.3698, 0.0424], ["Mn", "4c", 0, 0.8252, 0.25], ["N", "4a", 0, 0, 0], ["N", "4c", 0, 0.3997, 0.25], ["N", "8f", 0, 0.2594, 0.6226]], "relaxed_in": "r²SCAN", "starting_structure": "a calculated one from the Alexandria database"}, "ground_state": {"method": "r²SCAN", "program": "dft", "energy_above_hull_meV_per_atom": 65, "magnetic_order": "antiferromagnetic"}, "notes_on_the_results": {"notes": ["With 2% less and more volume (steps of 0.02 in ln V), and the shape and atoms relaxed, in the same magnetic order, the pressure changes by +2.75 and −2.53 GPa, which is a bulk modulus of 132 GPa. Each 1% of volume changes a by 0.33%, b by 0.37% and c by 0.30%.", "The integral of the spin density's size, which is 0.39 μB per atom, changes by −0.94% when squeezed and by +0.94% when stretched, so d ln m/d ln V is 0.47.", "The remaining notes are on the crystal's structure and ground state.", "Without a U, r²SCAN may turn an insulating nitride with moments into a metal: in our tests HSE06 opened a gap of over 0.3 eV in 12 of 40 such metals."]}, "run_times": {"this_property": ["r²SCAN relaxation in a fixed cell, 6 runs (16 atoms, 450 k-points, spin-polarised): from 50 s (2 steps) to 2.6 min (5 steps) on 16 vCPUs (Intel Xeon), summing to 11 min."]}}